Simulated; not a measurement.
{"formula": "Tl2Te3O7", "space_group": "P-1", "property": "lattice thermal conductivity", "of": {"temperature_K": 600}, "method": {"name": "the phonons' Boltzmann equation with three-phonon, four-phonon and isotope scattering, and wave-like tunnelling between branches, on forces from r²SCAN", "program": "The DFT code, phono3py 4.13 and FourPhonon 1.3, with our own scripts for the force constants", "known_error": "In our tests near 300 K, some in PBEsol, crystals that were too anharmonic for this method or had imaginary modes came out at 0.3 to 4 times the measured value."}, "notes": ["The crystal is taken as perfectly ordered, and any mixing of its elements on one kind of site, as in a solid solution, would usually lower the conductivity, and greatly if their masses differ widely.", "An element's sites are numbered in the order in which the structure lists them.", "Wavevectors q are in the reciprocal axes of the conventional cell.", "The vibrations are calculated without spin–orbit coupling, which can shift them with such heavy atoms.", "The remaining notes are on the crystal's structure and ground state.", "The gap in r²SCAN is typically 20 to 30% too narrow, by our tests."], "caution": "Some of these results are doubtful; see the notes after them.", "values": {"conductivity_W_per_m_K": null}, "structure": {"cell": {"a": 6.881, "b": 7.507, "c": 10.036, "alpha": 92.34, "beta": 108.75, "gamma": 113.09}, "sites": [["Tl", "2i", 0.1132, 0.3522, 0.1719], ["Tl", "2i", 0.2964, 0.5448, 0.5661], ["Te", "2i", 0.1309, 0.8529, 0.232], ["Te", "2i", 0.264, 0.0134, 0.6638], ["Te", "2i", 0.4882, 0.7104, 0.9843], ["O", "2i", 0.0517, 0.9691, 0.3669], ["O", "2i", 0.1081, 0.7431, 0.6294], ["O", "2i", 0.1544, 0.647, 0.32], ["O", "2i", 0.2354, 0.6543, 0.032], ["O", "2i", 0.3242, 0.0334, 0.8673], ["O", "2i", 0.349, 0.4009, 0.8782], ["O", "2i", 0.4428, 0.0379, 0.3097]], "relaxed_in": "r²SCAN", "starting_structure": "a calculated one from the Materials Project"}, "ground_state": {"method": "r²SCAN", "program": "dft", "energy_above_hull_meV_per_atom": 0, "magnetic_order": "none"}, "notes_on_the_results": {"notes": ["The conductivity isn't settled, since at 600 K the calculated widths of its phonons are on average 14.2% of their frequencies, and we trust this perturbation theory only up to 8%. Without four-phonon scattering, whose calculated rates are unsure once they are so high, the mean width would be 9.0%. The fitted force constants give no imaginary phonon.", "The solution itself came to 0.57 W/(m K), as a mean over directions. That and the figures below may be far off, and count as no values. In our tests, crystals that were too anharmonic mostly came out at 0.4 to 0.9 times their measured conductivities, but CuI at 4 times. The force constants were fitted to the forces in 142 randomly displaced supercells, with Born charges found by perturbation theory with r²SCAN.", "By direction, the solution came to 0.76 W/(m K) along a, 0.58 along b and 0.45 along c, and its principal values are 0.34, 0.60 and 0.78. The lowest lies 33° from c.", "The heat capacity is 2.12 MJ/(m³ K). In displacements as large as classical thermal motion's, the cubic forces are 24% of the harmonic ones. The strongest bonds set that figure, which says little of a loosely held atom. Over all the modes, most of which carry little heat, the phonons' widths are on average 14.2% of their frequencies, and would be 9.0% without four-phonon scattering. Four-phonon collisions make 32% of the scattering of those that carry the heat.", "Half of the heat is carried by phonons below 46 cm⁻¹, and nine tenths below 601, in a spectrum that reaches 773 and whose widest gap runs from 473 to 554. Half is carried by free paths of over 0.52 nm, in modes that hold 4.5% of the heat capacity. Half is carried by phonons that are faster than 1.2 km/s, and half by those that live longer than 0.73 ps. These medians follow whichever modes still carry the heat, so more scattering can raise them. Those figures are of the mean over directions. In the worst one, half of the heat is carried by modes that hold 0.42% of the heat capacity, and the carriers' velocities have a median component that way of 0.84 km/s, and their lifetimes a median of 1.8 ps. In the best, those are 4.8%, 0.88 km/s and 0.37 ps.", "By frequency, in steps of 100 cm⁻¹ from zero, the shares of the heat are 62, 8, 7, 7, 1, 5 and 8%, with 3% above 700. By branch, counted from the lowest at each wavevector, the first 6 carry 14, 16, 9, 3, 4 and 2%, and the other 66 together 53%.", "These are the 8 modes with the largest shares of the heat on this mesh of 245 wavevectors, each with its number of equivalent wavevectors, its frequency, speed and lifetime, and their joint share: branch 3 at q = (0, 0, 1/5), ×2, 16 cm⁻¹, 2.2 km/s, 8.5 ps, 3.9%; branch 2 at q = (0, 0, 1/5), ×2, 10 cm⁻¹, 1.6 km/s, 11 ps, 2.5%; branch 2 at q = (0, 1/7, 0), ×2, 11 cm⁻¹, 1.6 km/s, 11 ps, 2.5%; branch 1 at q = (1/7, 0, −1/5), ×2, 13 cm⁻¹, 1.7 km/s, 7.1 ps, 2.1%; branch 1 at q = (1/7, −1/7, 0), ×2, 10 cm⁻¹, 1.4 km/s, 7.8 ps, 1.6%; branch 1 at q = (0, 1/7, 0), ×2, 10 cm⁻¹, 1.4 km/s, 7.2 ps, 1.4%; branch 2 at q = (1/7, 0, −1/5), ×2, 14 cm⁻¹, 1.6 km/s, 4.8 ps, 1.2%; branch 2 at q = (1/7, −1/7, 0), ×2, 13 cm⁻¹, 1.5 km/s, 4.8 ps, 1.1%. The modes nearest Γ also stand for the longer waves that the mesh misses, so their shares, and those of the lowest frequencies, depend on the mesh. The four-phonon rates are sampled at random, so the lifetime and share of a mode that is scattered mostly that way can be far off.", "It would be 14% higher without four-phonon scattering, the same with one isotope of each element, and the same by relaxation times, which treat every collision as resisting the flow. Tunnelling between modes gives 75% of it, or 0.43 W/(m K), which is left out of the shares of the heat above. Our own correction for the longest sound waves, which phono3py's mesh samples poorly, gives 3% of the conductivity. In grains of 100 nm, whose walls scatter every phonon, it is 0.57 W/(m K), or 100% as much. That includes 0.43 W/(m K) of tunnelling, which was calculated again with the walls' scattering added to the modes' widths. Of the heat in those grains, tunnelling aside, half is carried below 51 cm⁻¹ and nine tenths below 608, and the lowest three branches carry 36%. With tunnelling, the conductivity within such a grain is 0.76 W/(m K) along a, 0.58 along b and 0.44 along c. Tunnelling isn't calculated again for the mean values without four-phonon scattering and with one isotope of each element, but is held at 0.43 W/(m K).", "By the fitted force constants, the lowest optical mode at Γ is 24 cm⁻¹, with 87% of its kinetic energy on Tl (72% on Tl2 and 15% on Tl1) and 10% on Te; and the lowest mode of the waves that double the cell, at q = (0, 0, 1/2), is 19 cm⁻¹, with 85% of its kinetic energy on Tl (84% on Tl2) and 11% on Te. Under 40 cm⁻¹ the fit can be off by tens of cm⁻¹, and can hide a weak instability. A mode can be low because its atoms are heavy, so these shares needn't show which atom is held most loosely.", "At 600 K its phonons are strongly damped. Heat then also shifts their frequencies, which is left out, and can change the value by a third or more.", "A separate calculation of its harmonic spectrum, by frozen waves, found no imaginary mode at its own wavevectors."]}, "run_times": {"this_property": ["Drawing of randomly displaced supercells: 7 s on 4 vCPUs (AMD EPYC).", "r²SCAN single point, 138 runs: from 6 s (72 atoms, 4 k-points) to 53 s (120 atoms, 2 k-points) on 16 vCPUs, summing to 29 min.", "r²SCAN single point, 8 runs (72 atoms, 2 k-points): 21 to 28 s each on 4 vCPUs (Intel Xeon), summing to 3.6 min.", "r²SCAN DFPT permittivity and Born charges with their ground state (24 atoms, 24 k-points, further k-points of its own for the field's response): 40 s on 16 vCPUs (AMD EPYC).", "phono3py and FourPhonon, phonon Boltzmann transport with three-phonon scattering and randomly sampled four-phonon processes, after a fit of force constants to given forces (24 atoms, 245 three-phonon q-points): 20 min on 16 vCPUs (AMD EPYC).", "Together these used 14 vCPU-hours."]}}